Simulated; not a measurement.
{"material": "ScRh₃ on Ge(111)", "family": "metallic compounds on silicon and germanium", "design": {"semiconductor": "Ge", "face": "(111)", "contact": "ScRh3"}, "name": "ScRh₃ on Ge(111)", "semiconductor": "Ge", "semiconductor_face": "(111)", "contact": "ScRh3", "contact_structure": "relaxed from COD 2310176", "contact_space_group": "Pm-3m", "spin": "none, so any magnetic order is left out", "terminating_element": null, "segregated_element": null, "method": "Periodic cells of alternating semiconductor and contact, each with two interfaces and its own orientation of the contact, which takes the strain. The learned potential PET-MAD chose each cell's endings and arrangement. Our DFT code then relaxed all but the semiconductor's middle in r²SCAN (PAW, 480 eV). A barrier joins r²SCAN's Fermi level to the bulk's HSE06 band edges through the electrostatic potential in that middle, with spin–orbit coupling in the valence edge. It and the interface energy are means of the cell's two interfaces. The interface energy is against the bulk semiconductor and the strained contact, whose strain energy is the learned potential's, at the chemical potentials given, which are in the middle of any range that is left free, and against the pure element for any added atoms. That with no reservoir has each cell at the potentials that favour it least, of those that the two crystals allow. A relaxation has settled once its forces are under 0.12 eV/Å and the next step promises under 0.03 eV, or once they are under 0.35 eV/Å and two steps have gained under 0.03 eV.", "check_against_measurements": {"summary": "This method failed its comparison with measurements on such contacts. Against published barriers of 12 compound contacts on Si and Ge, half of them sputtered nitrides and most with one reading, it was 0.30 eV off (root mean square). The difference between two contacts was 0.36 eV off, which is worse than the 0.26 eV of predicting none, and had the right sign in only 7 of 18 pairs that differ by 0.2 eV or more. Three of the nitrides, including the worst miss, had an amorphous layer at the interface, which the calculation lacks, but it fails without them too. SiGe and interface energies are unchecked. So these values are this method's, and aren't known to be a real contact's.", "properties": {}}, "known_limit": "In the comparison with measurements, six of the seven contacts on Ge whose electron barriers were calculated under 0.35 eV measure 0.49 to 0.60 eV. So a low calculated electron barrier on Ge, or a high one for holes, is probably not a real contact's.", "notes": ["every interface is clean and at 0 K; the search lets the outer 3 to 4 Å of each crystal mix, which for a reactive metal can take up most or all of the contact, as that may be only 11 Å thick", "the search is short and can miss the lowest arrangement, and the barriers have no image lowering or band bending", "the k-mesh is shifted to leave out the zone's centre, so states at a band's very edge aren't sampled; a negative barrier means that the Fermi level lies in the band, and its size is rough", "VASP supplied the band edges' small steps from the k-mesh to the true extrema, and the spin–orbit shift"], "caution": "Some of these results are doubtful; see the notes after them.", "electron_barrier_eV": 0.59, "hole_barrier_eV": 0.06, "hse06_band_gap_eV": 0.65, "interface_energy_J_per_m2": -0.22, "interface_energy_with_no_reservoir_J_per_m2": 0.09, "values_are": "means over the cells", "cells_without_a_result": 0, "barrier_standard_error_eV": 0.1, "barrier_standard_error_is": "from the 0.14 eV by which such a contact's cells usually scatter", "chemical_potentials_against_the_elements_eV": {"Ge": 0.0, "Sc": -1.31, "Rh": -0.44}, "cells": [{"contact_face": "(111)", "contact_strains_percent": [-3.6, -3.6], "area_angstrom2": 97.6, "formula": "Ge103Rh69Sc26", "electron_barrier_eV": 0.58, "hole_barrier_eV": 0.08, "interface_energy_J_per_m2": -0.4, "rough_electron_barriers_at_the_semiconductors_upper_and_lower_faces_from_the_field_in_its_middle_eV": [0.48, 0.67], "depth_of_the_deepest_atom_whose_bonding_differs_from_the_bulks_angstrom": 4.1, "k_mesh": [4, 4, 1], "largest_force_eV_per_angstrom": 0.056, "relaxation_settled": true, "thickest_mixed_layer_angstrom": 4.1, "contact_atoms": 95, "contact_atoms_over_3.6_angstrom_from_the_semiconductors": 42, "structure_from_the_learned_potential": {"lattice_angstrom": [[-2.007, 10.427, 0.0], [-8.027, -6.951, 0.0], [-1.418, -0.096, 37.639]], "species": ["Rh", "Rh", "Sc", "Rh", "Rh", "Rh", "Rh", "Rh", "Rh", "Rh", "Rh", "Rh", "Sc", "Rh", "Sc", "Sc", "Ge", "Rh", "Ge", "Rh", "Rh", "Sc", "Rh", "Sc", "Sc", "Rh", "Rh", "Ge", "Ge", "Ge", "Rh", "Rh", "Ge", "Ge", "Sc", "Rh", "Ge", "Ge", "Ge", "Ge", "Ge", "Ge", "Ge", "Ge", "Ge", "Ge", "Ge", "Ge", "Ge", "Ge", "Ge", "Ge", "Ge", "Ge", "Ge", "Ge", "Ge", "Ge", "Ge", "Ge", "Ge", "Ge", "Ge", "Ge", "Ge", "Ge", "Ge", "Ge", "Ge", "Ge", "Ge", "Ge", "Ge", "Ge", "Ge", "Ge", "Ge", "Ge", "Ge", "Ge", "Ge", "Ge", "Ge", "Ge", "Ge", "Ge", "Ge", "Ge", "Ge", "Ge", "Ge", "Ge", "Ge", "Ge", "Ge", "Ge", "Ge", "Ge", "Ge", "Ge", "Ge", "Ge", "Ge", "Ge", "Ge", "Ge", "Ge", "Ge", "Ge", "Ge", "Ge", "Ge", "Ge", "Ge", "Ge", "Ge", "Ge", "Ge", "Ge", "Ge", "Rh", "Sc", "Rh", "Ge", "Ge", "Ge", "Rh", "Rh", "Sc", "Ge", "Ge", "Ge", "Rh", "Ge", "Rh", "Rh", "Ge", "Rh", "Sc", "Rh", "Sc", "Rh", "Rh", "Sc", "Sc", "Rh", "Ge", "Ge", "Ge", "Ge", "Sc", "Rh", "Rh", "Rh", "Rh", "Rh", "Rh", "Sc", "Sc", "Rh", "Rh", "Rh", "Rh", "Rh", "Rh", "Sc", "Rh", "Rh", "Rh", "Rh", "Sc", "Sc", "Sc", "Sc", "Rh", "Rh", "Rh", "Rh", "Rh", "Rh", "Rh", "Rh", "Rh", "Rh", "Rh", "Rh", "Sc", "Sc", "Sc", "Sc", "Rh", "Rh", "Rh", "Rh", "Rh", "Rh", "Rh", "Rh"], "cartesian_positions_angstrom": [[-7.313, -3.644, -14.951], [-7.772, -1.012, -14.888], [-2.269, 6.811, -14.878], [-6.835, 5.916, -14.77], [-5.802, 0.725, -14.824], [-3.778, 2.445, -14.76], [-3.34, -0.137, -14.757], [-8.868, 4.16, -14.746], [-4.289, 5.063, -14.697], [-8.329, 1.577, -14.743], [-1.743, 4.221, -14.674], [-2.866, 9.425, -14.66], [-6.279, 3.305, -14.656], [-4.852, 7.636, -14.678], [-1.305, 1.604, -14.404], [-5.322, -1.895, -14.451], [-6.53, -4.735, -12.842], [-7.709, -2.44, -12.757], [-1.821, 8.612, -12.574], [-4.437, 1.021, -12.54], [-7.847, 3.076, -12.467], [-3.325, 3.818, -12.451], [-5.811, 5.16, -12.431], [-2.63, -1.267, -12.465], [-7.177, 0.368, -12.477], [-3.371, 6.63, -12.473], [-0.234, 0.38, -11.546], [-5.747, 2.862, -11.364], [-1.432, 5.665, -11.434], [-2.369, 1.355, -11.393], [-5.4, -3.124, -11.255], [-1.134, 3.279, -10.928], [-5.061, -0.666, -10.809], [-5.081, 6.738, -10.783], [-7.743, 4.693, -10.4], [-7.361, -1.47, -10.288], [-0.115, 0.035, -9.05], [-5.976, -3.328, -8.81], [-5.945, 3.369, -8.688], [-1.986, 3.415, -8.699], [-8.036, 0.073, -8.599], [-4.053, -0.072, -8.583], [-4.084, 6.906, -8.533], [-2.048, 8.192, -7.905], [-2.008, 1.123, -7.821], [-8.066, -2.328, -7.81], [-8.102, 4.628, -7.787], [-3.981, 4.57, -7.803], [-6.017, 1.134, -7.731], [-4.033, -2.335, -7.696], [-8.027, -2.317, -5.325], [-2.007, 8.11, -5.325], [-6.02, 1.158, -5.325], [-8.027, 4.634, -5.325], [-2.007, 1.158, -5.325], [-4.013, 4.634, -5.325], [-4.013, -2.317, -5.325], [-6.02, -1.158, -4.506], [-8.027, 2.317, -4.506], [-4.013, 2.317, -4.506], [-6.02, 5.793, -4.506], [-8.027, -4.634, -4.506], [-2.007, 5.793, -4.506], [-2.007, -1.158, -4.506], [-6.02, -1.158, -2.048], [-8.027, 2.317, -2.048], [-4.013, 2.317, -2.048], [-6.02, 5.793, -2.048], [-8.027, -4.634, -2.048], [-2.007, 5.793, -2.048], [-2.007, -1.158, -2.048], [-4.013, 0.0, -1.229], [-6.02, 3.476, -1.229], [-2.007, 3.476, -1.229], [-4.013, 6.951, -1.229], [-6.02, -3.476, -1.229], [-8.027, 0.0, -1.229], [-2.007, 10.427, -1.229], [-4.013, 0.0, 1.229], [-6.02, 3.476, 1.229], [-2.007, 3.476, 1.229], [-4.013, 6.951, 1.229], [-6.02, -3.476, 1.229], [-8.027, 0.0, 1.229], [0.0, 0.0, 1.229], [-2.007, 1.158, 2.048], [-4.013, 4.634, 2.048], [-8.027, -2.317, 2.048], [-2.007, 8.11, 2.048], [-4.013, -2.317, 2.048], [-6.02, 1.158, 2.048], [-8.027, 4.634, 2.048], [-2.007, 1.158, 4.506], [-4.013, 4.634, 4.506], [-8.027, -2.317, 4.506], [-2.007, 8.11, 4.506], [-4.013, -2.317, 4.506], [-6.02, 1.158, 4.506], [-8.027, 4.634, 4.506], [-8.027, -4.634, 5.325], [-2.007, 5.793, 5.325], [-6.02, -1.158, 5.325], [-8.027, 2.317, 5.325], [-2.007, -1.158, 5.325], [-4.013, 2.317, 5.325], [-6.02, 5.793, 5.325], [-5.935, 5.728, 7.696], [-8.135, -4.531, 7.757], [-8.049, 2.253, 7.796], [-3.968, 2.356, 7.829], [-2.048, 5.82, 7.845], [-5.973, -1.108, 7.802], [-2.044, -1.15, 7.924], [-5.937, -3.494, 8.299], [-6.076, 3.39, 8.649], [-7.966, -6.807, 8.661], [-2.013, 3.56, 8.808], [-8.005, -0.109, 8.804], [-4.102, 6.884, 8.877], [-4.051, 0.093, 8.83], [-7.055, -4.754, 10.116], [-1.864, 8.32, 10.226], [-5.59, -0.573, 10.744], [-5.168, -3.068, 10.702], [-5.902, 1.869, 10.764], [-6.839, 4.71, 10.823], [-1.372, 3.403, 11.138], [-4.893, 6.339, 11.173], [-3.034, -1.258, 11.223], [-1.035, 0.912, 11.238], [-8.189, -1.087, 11.408], [-3.612, 4.175, 11.448], [-3.678, 1.488, 11.754], [-8.087, 2.175, 12.21], [-6.856, -2.831, 12.426], [-8.796, 4.445, 12.475], [-2.875, 6.999, 12.448], [-5.951, 3.378, 12.8], [-6.085, 0.696, 13.485], [-1.555, 1.753, 13.561], [-6.654, 5.909, 13.638], [-4.755, 7.943, 13.597], [-4.062, 5.259, 13.666], [-1.469, 4.567, 13.717], [-2.5, 9.555, 13.697], [-8.794, 0.315, 13.682], [-3.247, -0.048, 13.811], [-5.109, -1.844, 13.78], [-3.828, 2.788, 13.917], [-7.398, -4.452, 14.214], [-7.731, 3.223, 15.424], [-4.797, -0.247, 15.781], [-5.275, 2.337, 15.836], [-0.184, 0.645, 15.906], [-5.697, 4.921, 15.94], [-2.213, -1.103, 15.928], [-4.242, -2.877, 15.921], [-3.709, 6.746, 15.945], [-6.797, -2.016, 15.98], [-7.278, 0.63, 15.942], [-3.206, 4.111, 15.996], [-1.225, 5.88, 16.01], [-0.745, 3.246, 16.058], [-1.689, 8.466, 16.0], [-6.125, -4.647, 16.212], [-2.72, 1.487, 16.146], [-4.266, 1.202, 18.256], [-8.247, -2.269, 18.28], [-5.253, 6.408, 18.246], [-9.229, 2.971, 18.188], [-3.75, -1.386, 18.252], [-7.761, -4.878, 18.356], [-4.74, 3.789, 18.307], [-8.748, 0.349, 18.31], [-1.725, 0.32, 18.29], [-5.728, -3.125, 18.339], [-2.746, 5.554, 18.259], [-6.77, 2.097, 18.148], [-2.248, 2.944, 18.348], [-6.252, -0.529, 18.231], [-3.243, 8.162, 18.262], [-7.236, 4.642, 18.384], [-5.248, -1.675, 20.651], [-1.253, 1.758, 20.589], [-6.238, 3.525, 20.65], [-2.222, 7.013, 20.522], [-6.722, 6.139, 20.6], [-2.735, 9.594, 20.55], [-5.745, 0.942, 20.492], [-1.746, 4.414, 20.504], [-4.751, 7.895, 20.569], [-8.755, 4.386, 20.64], [-3.71, 2.652, 20.679], [-7.721, -0.829, 20.572], [-3.241, 0.068, 20.605], [-7.227, -3.405, 20.583], [-4.236, 5.256, 20.564], [-8.248, 1.802, 20.562]]}, "structure_relaxed_in_r2scan": {"lattice_angstrom": [[-2.007, 10.427, 0.0], [-8.027, -6.951, 0.0], [-1.421, -0.08, 37.59]], "species": ["Rh", "Rh", "Sc", "Rh", "Rh", "Rh", "Rh", "Rh", "Rh", "Rh", "Rh", "Rh", "Sc", "Rh", "Sc", "Sc", "Ge", "Rh", "Ge", "Rh", "Rh", "Sc", "Rh", "Sc", "Sc", "Rh", "Rh", "Ge", "Ge", "Ge", "Rh", "Rh", "Ge", "Ge", "Sc", "Rh", "Ge", "Ge", "Ge", "Ge", "Ge", "Ge", "Ge", "Ge", "Ge", "Ge", "Ge", "Ge", "Ge", "Ge", "Ge", "Ge", "Ge", "Ge", "Ge", "Ge", "Ge", "Ge", "Ge", "Ge", "Ge", "Ge", "Ge", "Ge", "Ge", "Ge", "Ge", "Ge", "Ge", "Ge", "Ge", "Ge", "Ge", "Ge", "Ge", "Ge", "Ge", "Ge", "Ge", "Ge", "Ge", "Ge", "Ge", "Ge", "Ge", "Ge", "Ge", "Ge", "Ge", "Ge", "Ge", "Ge", "Ge", "Ge", "Ge", "Ge", "Ge", "Ge", "Ge", "Ge", "Ge", "Ge", "Ge", "Ge", "Ge", "Ge", "Ge", "Ge", "Ge", "Ge", "Ge", "Ge", "Ge", "Ge", "Ge", "Ge", "Ge", "Ge", "Ge", "Ge", "Rh", "Sc", "Rh", "Ge", "Ge", "Ge", "Rh", "Rh", "Sc", "Ge", "Ge", "Ge", "Rh", "Ge", "Rh", "Rh", "Ge", "Rh", "Sc", "Rh", "Sc", "Rh", "Rh", "Sc", "Sc", "Rh", "Ge", "Ge", "Ge", "Ge", "Sc", "Rh", "Rh", "Rh", "Rh", "Rh", "Rh", "Sc", "Sc", "Rh", "Rh", "Rh", "Rh", "Rh", "Rh", "Sc", "Rh", "Rh", "Rh", "Rh", "Sc", "Sc", "Sc", "Sc", "Rh", "Rh", "Rh", "Rh", "Rh", "Rh", "Rh", "Rh", "Rh", "Rh", "Rh", "Rh", "Sc", "Sc", "Sc", "Sc", "Rh", "Rh", "Rh", "Rh", "Rh", "Rh", "Rh", "Rh"], "cartesian_positions_angstrom": [[-7.285, -3.657, -14.927], [-7.782, -1.048, -14.886], [-2.291, 6.79, -14.867], [-6.823, 5.903, -14.753], [-5.8, 0.687, -14.821], [-3.777, 2.422, -14.763], [-3.334, -0.133, -14.76], [-8.855, 4.154, -14.722], [-4.278, 5.034, -14.666], [-8.326, 1.542, -14.715], [-1.724, 4.184, -14.71], [-2.86, 9.43, -14.692], [-6.283, 3.285, -14.616], [-4.849, 7.63, -14.633], [-1.282, 1.594, -14.344], [-5.299, -1.926, -14.387], [-6.518, -4.745, -12.8], [-7.707, -2.455, -12.754], [-1.833, 8.612, -12.568], [-4.42, 0.996, -12.556], [-7.869, 3.083, -12.447], [-3.312, 3.806, -12.472], [-5.822, 5.153, -12.41], [-2.63, -1.245, -12.484], [-7.171, 0.372, -12.489], [-3.384, 6.638, -12.426], [-0.272, 0.404, -11.573], [-5.749, 2.862, -11.371], [-1.458, 5.696, -11.397], [-2.408, 1.35, -11.323], [-5.431, -3.112, -11.233], [-1.173, 3.291, -10.941], [-5.08, -0.654, -10.783], [-5.121, 6.751, -10.772], [-7.738, 4.675, -10.392], [-7.392, -1.455, -10.298], [-0.132, 0.053, -9.055], [-5.994, -3.345, -8.787], [-5.958, 3.368, -8.694], [-2.01, 3.43, -8.694], [-8.057, 0.066, -8.586], [-4.068, -0.06, -8.574], [-4.086, 6.929, -8.534], [-2.052, 8.211, -7.907], [-2.015, 1.142, -7.818], [-8.07, -2.339, -7.798], [-8.112, 4.624, -7.788], [-4.0, 4.584, -7.813], [-6.042, 1.137, -7.733], [-4.051, -2.33, -7.697], [-8.027, -2.317, -5.325], [-2.007, 8.11, -5.325], [-6.02, 1.158, -5.325], [-8.027, 4.634, -5.325], [-2.007, 1.158, -5.325], [-4.013, 4.634, -5.325], [-4.013, -2.317, -5.325], [-6.02, -1.158, -4.506], [-8.027, 2.317, -4.506], [-4.013, 2.317, -4.506], [-6.02, 5.793, -4.506], [-8.027, -4.634, -4.506], [-2.007, 5.793, -4.506], [-2.007, -1.158, -4.506], [-6.02, -1.158, -2.048], [-8.027, 2.317, -2.048], [-4.013, 2.317, -2.048], [-6.02, 5.793, -2.048], [-8.027, -4.634, -2.048], [-2.007, 5.793, -2.048], [-2.007, -1.158, -2.048], [-4.013, 0.0, -1.229], [-6.02, 3.476, -1.229], [-2.007, 3.476, -1.229], [-4.013, 6.951, -1.229], [-6.02, -3.476, -1.229], [-8.027, 0.0, -1.229], [-2.007, 10.427, -1.229], [-4.013, 0.0, 1.229], [-6.02, 3.476, 1.229], [-2.007, 3.476, 1.229], [-4.013, 6.951, 1.229], [-6.02, -3.476, 1.229], [-8.027, 0.0, 1.229], [0.0, 0.0, 1.229], [-2.007, 1.158, 2.048], [-4.013, 4.634, 2.048], [-8.027, -2.317, 2.048], [-2.007, 8.11, 2.048], [-4.013, -2.317, 2.048], [-6.02, 1.158, 2.048], [-8.027, 4.634, 2.048], [-2.007, 1.158, 4.506], [-4.013, 4.634, 4.506], [-8.027, -2.317, 4.506], [-2.007, 8.11, 4.506], [-4.013, -2.317, 4.506], [-6.02, 1.158, 4.506], [-8.027, 4.634, 4.506], [-8.027, -4.634, 5.325], [-2.007, 5.793, 5.325], [-6.02, -1.158, 5.325], [-8.027, 2.317, 5.325], [-2.007, -1.158, 5.325], [-4.013, 2.317, 5.325], [-6.02, 5.793, 5.325], [-5.925, 5.73, 7.7], [-8.123, -4.539, 7.773], [-8.02, 2.274, 7.805], [-3.972, 2.352, 7.849], [-2.053, 5.839, 7.819], [-5.945, -1.124, 7.766], [-2.037, -1.12, 7.931], [-5.927, -3.501, 8.321], [-6.062, 3.42, 8.702], [-7.936, -6.84, 8.728], [-2.011, 3.581, 8.787], [-7.978, -0.125, 8.721], [-4.096, 6.902, 8.857], [-4.083, 0.09, 8.87], [-7.078, -4.811, 10.113], [-1.799, 8.218, 10.226], [-5.5, -0.556, 10.885], [-5.158, -3.044, 10.684], [-5.851, 1.9, 10.87], [-6.822, 4.739, 10.901], [-1.379, 3.432, 11.127], [-4.873, 6.361, 11.172], [-2.937, -1.288, 11.184], [-1.002, 0.904, 11.24], [-8.266, -1.183, 11.243], [-3.615, 4.198, 11.393], [-3.598, 1.461, 11.693], [-8.112, 2.188, 12.171], [-6.9, -2.83, 12.376], [-8.797, 4.462, 12.511], [-2.892, 7.017, 12.495], [-6.062, 3.385, 12.977], [-6.104, 0.76, 13.559], [-1.529, 1.805, 13.544], [-6.682, 5.958, 13.631], [-4.794, 7.96, 13.588], [-4.117, 5.24, 13.619], [-1.505, 4.636, 13.711], [-2.505, 9.553, 13.709], [-8.8, 0.372, 13.697], [-3.225, -0.019, 13.757], [-5.142, -1.791, 13.666], [-3.815, 2.799, 13.869], [-7.393, -4.391, 14.215], [-7.738, 3.242, 15.424], [-4.784, -0.24, 15.723], [-5.252, 2.345, 15.826], [-0.19, 0.655, 15.908], [-5.709, 4.92, 15.862], [-2.197, -1.103, 15.883], [-4.247, -2.866, 15.871], [-3.702, 6.745, 15.882], [-6.763, -2.009, 15.971], [-7.266, 0.643, 15.956], [-3.184, 4.12, 15.954], [-1.195, 5.895, 15.991], [-0.744, 3.264, 16.048], [-1.67, 8.476, 15.998], [-6.132, -4.636, 16.199], [-2.699, 1.486, 16.13], [-4.261, 1.202, 18.194], [-8.236, -2.265, 18.267], [-5.245, 6.411, 18.204], [-9.228, 2.976, 18.219], [-3.74, -1.385, 18.194], [-7.766, -4.877, 18.342], [-4.729, 3.793, 18.253], [-8.735, 0.352, 18.319], [-1.721, 0.32, 18.269], [-5.72, -3.125, 18.324], [-2.749, 5.564, 18.219], [-6.762, 2.123, 18.139], [-2.245, 2.94, 18.314], [-6.238, -0.525, 18.2], [-3.231, 8.162, 18.229], [-7.238, 4.65, 18.368], [-5.239, -1.668, 20.624], [-1.26, 1.766, 20.571], [-6.237, 3.528, 20.615], [-2.225, 7.008, 20.491], [-6.7, 6.139, 20.583], [-2.725, 9.59, 20.524], [-5.742, 0.949, 20.42], [-1.745, 4.409, 20.446], [-4.746, 7.903, 20.526], [-8.75, 4.394, 20.614], [-3.711, 2.648, 20.63], [-7.711, -0.83, 20.545], [-3.231, 0.075, 20.558], [-7.21, -3.391, 20.562], [-4.236, 5.26, 20.52], [-8.246, 1.808, 20.551]]}}, {"contact_face": "(111)", "contact_strains_percent": [-3.6, -3.6], "area_angstrom2": 97.6, "formula": "Ge98Rh70Sc26", "electron_barrier_eV": 0.61, "hole_barrier_eV": 0.05, "interface_energy_J_per_m2": -0.03, "k_mesh": [4, 4, 1], "largest_force_eV_per_angstrom": 0.071, "relaxation_settled": true, "thickest_mixed_layer_angstrom": 2.6, "contact_atoms": 96, "contact_atoms_over_3.6_angstrom_from_the_semiconductors": 53, "structure_from_the_learned_potential": {"lattice_angstrom": [[-2.007, 10.427, 0.0], [-8.027, -6.951, 0.0], [-1.029, -4.352, 37.197]], "species": ["Sc", "Sc", "Rh", "Rh", "Sc", "Rh", "Rh", "Rh", "Rh", "Sc", "Rh", "Rh", "Rh", "Rh", "Rh", "Rh", "Ge", "Rh", "Rh", "Rh", "Rh", "Rh", "Rh", "Rh", "Rh", "Rh", "Sc", "Rh", "Sc", "Rh", "Sc", "Sc", "Ge", "Ge", "Ge", "Ge", "Ge", "Ge", "Sc", "Ge", "Ge", "Ge", "Ge", "Ge", "Ge", "Ge", "Ge", "Ge", "Ge", "Ge", "Ge", "Ge", "Ge", "Ge", "Ge", "Ge", "Ge", "Ge", "Ge", "Ge", "Ge", "Ge", "Ge", "Ge", "Ge", "Ge", "Ge", "Ge", "Ge", "Ge", "Ge", "Ge", "Ge", "Ge", "Ge", "Ge", "Ge", "Ge", "Ge", "Ge", "Ge", "Ge", "Ge", "Ge", "Ge", "Ge", "Ge", "Ge", "Ge", "Ge", "Ge", "Ge", "Ge", "Ge", "Ge", "Ge", "Ge", "Ge", "Ge", "Ge", "Ge", "Ge", "Ge", "Ge", "Ge", "Ge", "Ge", "Ge", "Ge", "Ge", "Ge", "Ge", "Ge", "Ge", "Ge", "Ge", "Ge", "Ge", "Ge", "Ge", "Ge", "Ge", "Ge", "Sc", "Ge", "Ge", "Ge", "Ge", "Rh", "Ge", "Sc", "Sc", "Rh", "Rh", "Sc", "Sc", "Rh", "Rh", "Rh", "Rh", "Rh", "Rh", "Rh", "Ge", "Rh", "Ge", "Rh", "Rh", "Rh", "Rh", "Rh", "Rh", "Sc", "Rh", "Rh", "Rh", "Sc", "Rh", "Rh", "Sc", "Rh", "Sc", "Rh", "Rh", "Rh", "Rh", "Sc", "Sc", "Sc", "Sc", "Rh", "Rh", "Rh", "Rh", "Rh", "Rh", "Rh", "Rh", "Rh", "Rh", "Rh", "Rh", "Sc", "Sc", "Sc", "Sc", "Rh", "Rh", "Rh", "Rh", "Rh", "Rh", "Rh", "Rh"], "cartesian_positions_angstrom": [[-8.531, -2.013, -15.428], [-4.49, 1.456, -15.184], [-2.976, 5.795, -15.193], [-7.977, -4.652, -15.18], [-5.503, 6.654, -15.168], [-2.469, 3.19, -15.173], [-3.487, 8.422, -15.115], [-6.545, -0.261, -15.182], [-8.997, 0.625, -15.122], [-9.487, 3.211, -15.074], [-1.982, 0.581, -15.084], [-4.014, -1.162, -15.1], [-6.027, -2.927, -15.121], [-4.974, 4.056, -15.034], [-6.994, 2.301, -14.934], [-7.497, 4.939, -14.918], [-6.912, -1.705, -13.108], [-0.75, 3.592, -13.021], [-1.274, 6.089, -12.988], [-3.906, 6.945, -12.918], [-2.906, 1.794, -12.823], [-5.098, -0.038, -12.832], [-5.44, 2.586, -12.731], [-1.971, 8.678, -12.753], [-4.536, -2.606, -12.775], [-0.46, 0.964, -12.742], [-3.375, 4.37, -12.784], [-5.918, 5.201, -12.67], [-2.479, -0.845, -12.748], [-7.945, 3.48, -12.612], [-6.426, -4.402, -12.353], [-7.527, 0.936, -12.264], [-1.428, 2.521, -11.037], [-2.33, 6.956, -11.041], [-4.318, 1.236, -10.966], [-5.314, 6.806, -10.948], [-9.648, 3.217, -10.9], [-6.331, 3.716, -10.842], [-5.465, -1.459, -10.584], [-7.954, -0.05, -8.995], [-6.054, -3.559, -8.86], [-4.052, 6.908, -8.713], [-1.895, 3.401, -8.704], [-4.006, 0.127, -8.65], [-9.96, 3.366, -8.504], [-6.036, 3.466, -8.456], [-7.953, -2.301, -7.849], [-4.062, -2.344, -7.806], [-3.948, 4.59, -7.828], [-1.908, 7.966, -7.814], [-6.094, 1.108, -7.759], [-1.942, 1.129, -7.769], [-8.026, 4.675, -7.744], [-8.027, -2.317, -5.325], [-2.007, 8.11, -5.325], [-6.02, 1.158, -5.325], [-8.027, 4.634, -5.325], [-2.007, 1.158, -5.325], [-4.013, 4.634, -5.325], [-4.013, -2.317, -5.325], [-6.02, -1.158, -4.506], [-8.027, 2.317, -4.506], [-4.013, 2.317, -4.506], [-6.02, 5.793, -4.506], [-8.027, -4.634, -4.506], [-2.007, 5.793, -4.506], [-2.007, -1.158, -4.506], [-6.02, -1.158, -2.048], [-8.027, 2.317, -2.048], [-4.013, 2.317, -2.048], [-6.02, 5.793, -2.048], [-8.027, -4.634, -2.048], [-2.007, 5.793, -2.048], [-2.007, -1.158, -2.048], [-4.013, 0.0, -1.229], [-6.02, 3.476, -1.229], [-2.007, 3.476, -1.229], [-4.013, 6.951, -1.229], [-6.02, -3.476, -1.229], [-8.027, 0.0, -1.229], [-2.007, 10.427, -1.229], [-4.013, 0.0, 1.229], [-6.02, 3.476, 1.229], [-2.007, 3.476, 1.229], [-4.013, 6.951, 1.229], [-6.02, -3.476, 1.229], [-8.027, 0.0, 1.229], [0.0, 0.0, 1.229], [-2.007, 1.158, 2.048], [-4.013, 4.634, 2.048], [-8.027, -2.317, 2.048], [-2.007, 8.11, 2.048], [-4.013, -2.317, 2.048], [-6.02, 1.158, 2.048], [-8.027, 4.634, 2.048], [-2.007, 1.158, 4.506], [-4.013, 4.634, 4.506], [-8.027, -2.317, 4.506], [-2.007, 8.11, 4.506], [-4.013, -2.317, 4.506], [-6.02, 1.158, 4.506], [-8.027, 4.634, 4.506], [-8.027, -4.634, 5.325], [-2.007, 5.793, 5.325], [-6.02, -1.158, 5.325], [-8.027, 2.317, 5.325], [-2.007, -1.158, 5.325], [-4.013, 2.317, 5.325], [-6.02, 5.793, 5.325], [-6.09, -1.109, 7.749], [-7.993, -4.538, 7.767], [-2.025, -1.215, 7.776], [-3.971, 2.381, 7.813], [-8.081, 2.264, 7.805], [-5.907, 5.809, 7.841], [-1.998, 5.886, 7.806], [-4.044, 0.018, 8.436], [-5.922, -3.429, 8.555], [-6.068, 3.43, 8.621], [-0.15, 0.136, 8.634], [-1.922, 3.586, 8.682], [-8.028, -0.051, 8.875], [-3.952, 6.975, 8.913], [-9.571, 1.663, 10.606], [-4.38, 0.017, 10.815], [-6.45, 2.712, 10.961], [-5.582, -3.173, 10.958], [-1.254, 0.574, 10.946], [-2.903, 6.432, 11.065], [-0.984, 3.775, 11.019], [-7.468, -0.573, 12.002], [-4.533, 8.125, 12.444], [-5.027, -1.444, 12.585], [-5.488, 1.16, 12.592], [-3.491, 2.842, 12.717], [-8.506, 4.666, 12.732], [-7.99, 1.982, 12.718], [-7.178, -3.074, 12.734], [-2.965, 0.263, 12.721], [-1.01, 2.105, 12.779], [-6.499, 6.365, 12.886], [-2.468, 9.801, 12.86], [-5.955, 3.792, 13.004], [-4.194, 5.461, 13.071], [-1.696, 4.904, 12.996], [-1.837, 7.401, 13.151], [-6.029, -0.313, 14.848], [-3.492, -1.197, 14.972], [-4.004, 1.428, 15.002], [-4.977, 6.663, 15.148], [-7.499, -4.639, 15.058], [-8.988, 3.16, 15.079], [-5.511, -2.892, 15.11], [-3.015, 8.373, 15.127], [-8.457, 0.531, 15.175], [-8.004, -2.016, 15.127], [-6.49, 2.286, 15.177], [-1.989, 3.176, 15.13], [-4.467, 4.024, 15.253], [-1.49, 0.571, 15.137], [-7.001, 4.923, 15.216], [-2.494, 5.782, 15.424], [-7.007, 0.85, 17.485], [-2.985, 4.322, 17.558], [-6.01, -4.344, 17.457], [-2.015, -0.878, 17.385], [-4.531, -0.017, 17.298], [-8.505, -3.473, 17.404], [-5.498, 5.219, 17.508], [-9.512, 1.732, 17.42], [-5.0, 2.589, 17.473], [-8.986, -0.87, 17.558], [-4.005, -2.601, 17.432], [-8.006, -6.087, 17.385], [-7.51, 3.468, 17.466], [-3.501, 6.964, 17.536], [-6.513, -1.732, 17.428], [-2.513, 1.728, 17.371], [-5.017, -1.442, 19.73], [-1.0, 2.042, 19.637], [-6.011, 3.758, 19.773], [-1.985, 7.234, 19.801], [-4.521, 8.107, 19.753], [-8.531, 4.626, 19.756], [-3.505, 2.894, 19.767], [-7.513, -0.582, 19.885], [-3.034, 0.282, 19.621], [-7.023, -3.177, 19.73], [-3.998, 5.503, 19.815], [-8.025, 2.008, 19.762], [-5.509, 1.137, 19.756], [-1.477, 4.634, 19.831], [-6.516, 6.364, 19.774], [-2.497, 9.824, 19.659]]}, "structure_relaxed_in_r2scan": {"lattice_angstrom": [[-2.007, 10.427, 0.0], [-8.027, -6.951, 0.0], [-1.023, -4.345, 37.164]], "species": ["Sc", "Sc", "Rh", "Rh", "Sc", "Rh", "Rh", "Rh", "Rh", "Sc", "Rh", "Rh", "Rh", "Rh", "Rh", "Rh", "Ge", "Rh", "Rh", "Rh", "Rh", "Rh", "Rh", "Rh", "Rh", "Rh", "Sc", "Rh", "Sc", "Rh", "Sc", "Sc", "Ge", "Ge", "Ge", "Ge", "Ge", "Ge", "Sc", "Ge", "Ge", "Ge", "Ge", "Ge", "Ge", "Ge", "Ge", "Ge", "Ge", "Ge", "Ge", "Ge", "Ge", "Ge", "Ge", "Ge", "Ge", "Ge", "Ge", "Ge", "Ge", "Ge", "Ge", "Ge", "Ge", "Ge", "Ge", "Ge", "Ge", "Ge", "Ge", "Ge", "Ge", "Ge", "Ge", "Ge", "Ge", "Ge", "Ge", "Ge", "Ge", "Ge", "Ge", "Ge", "Ge", "Ge", "Ge", "Ge", "Ge", "Ge", "Ge", "Ge", "Ge", "Ge", "Ge", "Ge", "Ge", "Ge", "Ge", "Ge", "Ge", "Ge", "Ge", "Ge", "Ge", "Ge", "Ge", "Ge", "Ge", "Ge", "Ge", "Ge", "Ge", "Ge", "Ge", "Ge", "Ge", "Ge", "Ge", "Ge", "Ge", "Ge", "Ge", "Sc", "Ge", "Ge", "Ge", "Ge", "Rh", "Ge", "Sc", "Sc", "Rh", "Rh", "Sc", "Sc", "Rh", "Rh", "Rh", "Rh", "Rh", "Rh", "Rh", "Ge", "Rh", "Ge", "Rh", "Rh", "Rh", "Rh", "Rh", "Rh", "Sc", "Rh", "Rh", "Rh", "Sc", "Rh", "Rh", "Sc", "Rh", "Sc", "Rh", "Rh", "Rh", "Rh", "Sc", "Sc", "Sc", "Sc", "Rh", "Rh", "Rh", "Rh", "Rh", "Rh", "Rh", "Rh", "Rh", "Rh", "Rh", "Rh", "Sc", "Sc", "Sc", "Sc", "Rh", "Rh", "Rh", "Rh", "Rh", "Rh", "Rh", "Rh"], "cartesian_positions_angstrom": [[-8.524, -2.017, -15.412], [-4.486, 1.448, -15.156], [-2.978, 5.785, -15.179], [-7.961, -4.65, -15.191], [-5.502, 6.642, -15.142], [-2.478, 3.193, -15.158], [-3.482, 8.426, -15.125], [-6.54, -0.262, -15.155], [-8.985, 0.627, -15.122], [-9.47, 3.212, -15.062], [-1.979, 0.58, -15.107], [-4.011, -1.176, -15.075], [-6.022, -2.944, -15.078], [-4.974, 4.037, -15.047], [-6.986, 2.284, -14.947], [-7.497, 4.935, -14.908], [-6.913, -1.718, -13.054], [-0.752, 3.581, -13.013], [-1.293, 6.083, -12.997], [-3.903, 6.953, -12.942], [-2.894, 1.774, -12.807], [-5.076, -0.052, -12.85], [-5.435, 2.566, -12.705], [-1.963, 8.682, -12.749], [-4.519, -2.616, -12.745], [-0.446, 0.954, -12.776], [-3.372, 4.357, -12.794], [-5.906, 5.189, -12.664], [-2.469, -0.852, -12.795], [-7.938, 3.464, -12.595], [-6.416, -4.396, -12.303], [-7.522, 0.908, -12.226], [-1.421, 2.537, -11.017], [-2.313, 6.953, -11.042], [-4.302, 1.178, -10.965], [-5.258, 6.777, -10.949], [-9.654, 3.247, -10.91], [-6.313, 3.707, -10.823], [-5.495, -1.48, -10.559], [-7.951, -0.04, -8.994], [-6.087, -3.564, -8.86], [-4.07, 6.932, -8.68], [-1.911, 3.436, -8.69], [-4.022, 0.146, -8.603], [-9.978, 3.379, -8.506], [-6.035, 3.466, -8.44], [-7.958, -2.286, -7.842], [-4.085, -2.338, -7.82], [-3.962, 4.606, -7.82], [-1.917, 7.977, -7.826], [-6.117, 1.118, -7.749], [-1.945, 1.156, -7.768], [-8.028, 4.675, -7.744], [-8.027, -2.317, -5.325], [-2.007, 8.11, -5.325], [-6.02, 1.158, -5.325], [-8.027, 4.634, -5.325], [-2.007, 1.158, -5.325], [-4.013, 4.634, -5.325], [-4.013, -2.317, -5.325], [-6.02, -1.158, -4.506], [-8.027, 2.317, -4.506], [-4.013, 2.317, -4.506], [-6.02, 5.793, -4.506], [-8.027, -4.634, -4.506], [-2.007, 5.793, -4.506], [-2.007, -1.158, -4.506], [-6.02, -1.158, -2.048], [-8.027, 2.317, -2.048], [-4.013, 2.317, -2.048], [-6.02, 5.793, -2.048], [-8.027, -4.634, -2.048], [-2.007, 5.793, -2.048], [-2.007, -1.158, -2.048], [-4.013, 0.0, -1.229], [-6.02, 3.476, -1.229], [-2.007, 3.476, -1.229], [-4.013, 6.951, -1.229], [-6.02, -3.476, -1.229], [-8.027, 0.0, -1.229], [-2.007, 10.427, -1.229], [-4.013, 0.0, 1.229], [-6.02, 3.476, 1.229], [-2.007, 3.476, 1.229], [-4.013, 6.951, 1.229], [-6.02, -3.476, 1.229], [-8.027, 0.0, 1.229], [0.0, 0.0, 1.229], [-2.007, 1.158, 2.048], [-4.013, 4.634, 2.048], [-8.027, -2.317, 2.048], [-2.007, 8.11, 2.048], [-4.013, -2.317, 2.048], [-6.02, 1.158, 2.048], [-8.027, 4.634, 2.048], [-2.007, 1.158, 4.506], [-4.013, 4.634, 4.506], [-8.027, -2.317, 4.506], [-2.007, 8.11, 4.506], [-4.013, -2.317, 4.506], [-6.02, 1.158, 4.506], [-8.027, 4.634, 4.506], [-8.027, -4.634, 5.325], [-2.007, 5.793, 5.325], [-6.02, -1.158, 5.325], [-8.027, 2.317, 5.325], [-2.007, -1.158, 5.325], [-4.013, 2.317, 5.325], [-6.02, 5.793, 5.325], [-6.076, -1.102, 7.751], [-7.99, -4.54, 7.77], [-2.02, -1.238, 7.768], [-3.984, 2.373, 7.817], [-8.073, 2.25, 7.823], [-5.905, 5.807, 7.842], [-1.986, 5.88, 7.785], [-4.018, 0.01, 8.425], [-5.91, -3.428, 8.551], [-6.074, 3.433, 8.627], [-0.14, 0.123, 8.598], [-1.929, 3.582, 8.65], [-8.022, -0.077, 8.876], [-3.928, 6.957, 8.877], [-9.573, 1.62, 10.588], [-4.33, 0.021, 10.806], [-6.445, 2.712, 10.968], [-5.597, -3.151, 10.959], [-1.183, 0.558, 10.957], [-2.973, 6.463, 11.073], [-0.998, 3.771, 10.994], [-7.46, -0.559, 11.916], [-4.508, 8.126, 12.458], [-5.016, -1.434, 12.581], [-5.472, 1.164, 12.576], [-3.487, 2.843, 12.8], [-8.496, 4.655, 12.757], [-7.982, 1.962, 12.723], [-7.167, -3.056, 12.739], [-2.939, 0.269, 12.72], [-0.993, 2.117, 12.765], [-6.495, 6.376, 12.874], [-2.45, 9.794, 12.887], [-5.954, 3.812, 12.981], [-4.189, 5.466, 13.075], [-1.67, 4.917, 12.965], [-1.818, 7.39, 13.149], [-6.029, -0.312, 14.855], [-3.481, -1.192, 14.996], [-3.996, 1.415, 15.047], [-4.976, 6.683, 15.148], [-7.505, -4.632, 15.056], [-8.99, 3.16, 15.09], [-5.51, -2.887, 15.091], [-3.019, 8.371, 15.117], [-8.439, 0.525, 15.177], [-8.005, -1.996, 15.138], [-6.481, 2.287, 15.147], [-1.99, 3.177, 15.129], [-4.471, 4.01, 15.24], [-1.48, 0.577, 15.133], [-7.012, 4.919, 15.19], [-2.502, 5.772, 15.411], [-7.01, 0.867, 17.495], [-2.993, 4.324, 17.537], [-6.012, -4.345, 17.435], [-2.019, -0.871, 17.387], [-4.542, -0.022, 17.287], [-8.512, -3.471, 17.377], [-5.501, 5.214, 17.476], [-9.516, 1.728, 17.386], [-5.012, 2.584, 17.471], [-8.987, -0.866, 17.54], [-4.019, -2.605, 17.424], [-8.015, -6.086, 17.393], [-7.516, 3.472, 17.457], [-3.507, 6.962, 17.523], [-6.513, -1.732, 17.426], [-2.516, 1.726, 17.372], [-5.024, -1.448, 19.723], [-0.996, 2.046, 19.631], [-6.006, 3.754, 19.76], [-1.99, 7.231, 19.764], [-4.526, 8.118, 19.749], [-8.526, 4.622, 19.771], [-3.5, 2.892, 19.77], [-7.52, -0.585, 19.891], [-3.035, 0.289, 19.608], [-7.016, -3.182, 19.714], [-3.992, 5.508, 19.791], [-8.016, 2.013, 19.759], [-5.512, 1.135, 19.752], [-1.483, 4.64, 19.794], [-6.517, 6.365, 19.757], [-2.496, 9.829, 19.643]]}}], "notes_on_the_results": {"notes": ["at hole barriers under 0.02 eV the Fermi level is inside r²SCAN's own valence band, whose holes may hold the barrier up", "in all of its cells the two crystals have mixed, so the interface isn't abrupt: the barrier there is that of the mixed layer found, and not of the contact's own crystal and face, and the interface energy includes the heat of that reaction, as far as this thin cell and short search let it go", "the search could add or remove atoms at the chemical potentials given, as if from a reservoir, and the interface energy includes what that gained; had the two crystals been their only source, with pure elements left over, the same cells would give 0.09 J/m², or less if those elements reacted in turn"]}, "run_times": ["structure search with the learned potential PET-MAD, 2 runs (194 to 198 atoms): 1,151 to 1,184 s each on 16 vCPUs (AMD EPYC).", "r²SCAN relaxation in our DFT code, 2 runs (194 to 198 atoms): 211 to 301 s each on 60 vCPUs (Intel Xeon).", "r²SCAN single point in our DFT code (198 atoms): 1,318 s on 60 vCPUs (Intel Xeon).", "r²SCAN single point in our DFT code (194 atoms): 301 s on 60 vCPUs (Intel Xeon)."]}